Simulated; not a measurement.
{"material": "amorphous SiO₂/largely crystalline HfO₂ with an oxide layer of 75% Tb and 25% Y", "family": "dipole layers between amorphous silica and largely crystalline hafnia", "design": {"dopant": "Tb", "codopant": "Y", "share": 25}, "added_cations_1e14_per_cm2": {"Tb": 5.44, "Y": 1.81}, "method": "Learned potentials made this structure. NEP89 quenched the two films, and PET-MAD relaxed them, and then, with every mass set to 25 u, melted the middle of the stack at 5000 K, held it at 3200 K for 4.5 ps, cooled it to 1400 K in 9 ps and then to 100 K, and relaxed it. r²SCAN in our DFT code at 500 eV (PAW, Γ point, dipole correction) then relaxed it for up to 12 steps, towards 0.12 eV/Å. Atoms tagged 0 stayed where the potentials put them, and those tagged 2 moved as one body. The undoped stacks' and crystalline oxides' values were calculated beforehand in our DFT code, with the same PAW files. A threshold shift is the vacuum step of a blank, which is the same stack with a layer of HfO₂, less this stack's. The learned potential is poor for open 4f shells, so it melted Y in place of Tb, and only the DFT relaxation tells the two apart. There Tb is trivalent, with its 4f electrons held in the core, so their levels are left out of the gap.", "check_against_measurements": "This method missed its check: for six elements, differences between mean shifts were 0.32 V off, where 0.25 was allowed and predicting no change gives 0.44. That supports a large change's direction, and not its size. The other quantities are unchecked. No measured shift was compared for Tb. Measured with Y alone, in other stacks: −0.14 V for 0.1 nm of its oxide, and −0.22 V for 0.7 nm (Zheng et al., IEEE Transactions on Electron Devices, 2022).", "limits": "There is no silicon channel, gate metal or fixed charge, and the layer was put at the interface by hand. The potentials have no explicit long-range electrostatics. PET-MAD's energies favour large dipoles more than r²SCAN's do, so it probably exaggerates differences between layers. The slab's free faces can set its gap. The melt's height is fixed by an assumed volume for each oxide, which the added thickness mostly repeats.", "note": "This is one small glass. Its step scatters from glass to glass by 0.6 to 1.2 V, depending on the layer, so only the mean of many is a prediction. A state's shares are as our DFT code divides it among the atoms, and another division would give other shares.", "caution": "Some of these results are doubtful; see the notes after them.", "zero_of_the_shifts": "The blank only adds HfO₂ to HfO₂, which should shift nothing, yet its vacuum step lies 0.26 ± 0.05 V from that of the stack with no layer, for an unknown cause. So the zero of these shifts is unsure by about that much, and those from the blank were mostly more negative than the measured ones.", "threshold_shift_of_all_cells_V": {"mean": -0.45, "standard_error": 0.07, "cells": 126, "mean_from_the_stack_with_no_layer": -0.193}, "r2SCAN": {"vacuum_step_hafnia_less_silica_eV": -0.916, "slab_gap_eV": 4.188, "highest_filled_state_shares": {"O": 0.95, "Si": 0.01, "Hf": 0.02, "Tb": 0.01, "Y": 0.0}, "lowest_empty_state_shares": {"O": 0.4, "Si": 0.0, "Hf": 0.6, "Tb": 0.0, "Y": 0.0}, "threshold_shift_V": -0.989, "largest_force_left_eV_per_angstrom": 0.053, "dopants": {"Tb": {"effective_coordination_number": 5.71, "oxygen_bond_angstrom": 2.286, "share_of_its_oxygens_on_Si": 0.47, "share_of_its_oxygens_on_Hf": 0.67}, "Y": {"effective_coordination_number": 4.78, "oxygen_bond_angstrom": 2.235, "share_of_its_oxygens_on_Si": 0.55, "share_of_its_oxygens_on_Hf": 0.55}}, "Si_O_Si_bridges": 41, "oxygens_on_one_Si": 14, "O_O_bonds": 0}, "structure_from_the_learned_potentials": {"cell_angstrom": [10.5, 10.5, 29.0], "elements": "O O O O O Si O Si O O O O Si O Si O Si O Si O O O O Si O Si Si Si O Si O O O Si O Si Si O Si Si O O Si O O Si O Si O O O O O O O Si Si O O O O Si O O O O O O Si O O Si O Hf O O O O Hf Hf O O Hf O O Hf O O Hf O Hf O O O O O Hf O Hf O O O O O O O Hf O O O Hf Hf Hf O O Hf O Hf Hf O O O Hf Hf Hf O O O O O O Hf Hf Hf O O Hf O O O O O O Hf Tb O O O Tb Y Tb O O Tb Tb O O O Tb O O Y O O", "tags": "00010111010101100110000000010110111000000010110111001100010111111011110112222121121122112121222212112222122121122112121222111122211211121111121211111111111111111111", "positions_angstrom": [[1.98, 3.914, 7.855], [7.871, 2.614, 7.973], [5.545, 5.747, 6.477], [4.973, 7.903, 10.098], [4.013, 0.08, 5.897], [2.324, 1.946, 11.323], [3.855, 5.162, 10.591], [0.764, 4.608, 11.635], [9.98, 6.447, 5.095], [10.465, 7.51, 14.508], [4.756, 4.007, 8.245], [6.915, 1.186, 11.613], [0.583, 4.335, 8.585], [6.973, 9.58, 9.905], [3.972, 8.686, 11.1], [0.914, 9.46, 8.835], [7.845, 2.907, 6.358], [1.337, 3.11, 11.946], [2.042, 10.475, 9.395], [8.814, 4.104, 5.837], [8.344, 1.584, 5.523], [6.611, 7.559, 8.154], [1.002, 4.284, 5.441], [5.262, 9.753, 6.513], [1.362, 9.98, 6.321], [8.335, 0.04, 6.045], [10.143, 5.045, 5.936], [8.831, 3.378, 12.283], [5.351, 8.254, 5.89], [3.207, 3.703, 16.577], [9.487, 2.186, 13.185], [2.798, 0.661, 8.149], [9.851, 4.674, 12.402], [7.865, 0.067, 10.842], [2.621, 1.127, 12.694], [9.176, 7.733, 5.734], [5.084, 4.227, 6.675], [10.095, 8.07, 7.03], [2.203, 3.553, 6.267], [0.196, 9.522, 7.386], [6.27, 3.27, 6.107], [4.989, 9.603, 8.1], [6.2, 2.618, 12.021], [9.394, 0.018, 7.3], [8.795, 0.869, 9.768], [4.458, 3.804, 9.859], [2.123, 1.965, 5.962], [3.346, 6.017, 11.852], [8.649, 9.838, 12.006], [5.81, 3.4, 10.632], [6.756, 10.362, 6.384], [8.835, 9.25, 5.116], [2.879, 7.548, 11.507], [4.846, 9.216, 12.323], [10.26, 2.956, 8.757], [2.582, 0.539, 6.549], [6.294, 7.138, 6.607], [3.17, 9.827, 10.329], [7.734, 7.048, 5.926], [4.176, 6.173, 13.219], [8.667, 3.241, 10.657], [8.905, 7.237, 14.997], [10.229, 10.283, 17.935], [1.844, 5.537, 12.422], [1.361, 1.078, 10.353], [10.331, 5.324, 7.538], [3.406, 2.634, 10.329], [0.795, 4.98, 10.064], [8.847, 2.394, 9.276], [7.308, 3.578, 12.775], [3.7, 4.014, 5.859], [5.935, 8.696, 9.076], [7.09, 2.604, 18.225], [1.68, 7.415, 22.377], [5.178, 0.732, 23.905], [10.43, 1.046, 22.078], [5.177, 3.539, 23.843], [10.28, 2.394, 18.228], [8.681, 2.165, 22.372], [6.858, 9.522, 16.52], [8.698, 8.802, 15.64], [1.678, 0.733, 23.9], [3.414, 3.686, 19.873], [3.489, 7.594, 18.211], [5.182, 8.792, 23.851], [5.181, 7.416, 22.381], [1.808, 7.763, 16.36], [7.406, 8.051, 17.971], [3.431, 10.081, 23.476], [1.646, 7.559, 20.138], [10.432, 10.083, 23.474], [8.726, 4.94, 19.92], [3.43, 1.047, 22.085], [8.681, 5.98, 23.902], [5.176, 5.979, 23.904], [6.934, 8.824, 21.9], [0.268, 9.218, 16.261], [10.43, 6.299, 22.082], [8.598, 1.213, 18.433], [5.23, 8.1, 20.237], [1.679, 5.979, 23.898], [3.43, 6.3, 22.082], [1.676, 3.54, 23.837], [6.93, 6.3, 22.089], [4.932, 0.124, 16.182], [3.424, 3.569, 21.887], [10.428, 4.828, 23.467], [3.413, 8.836, 14.548], [10.43, 8.82, 21.896], [2.289, 3.011, 15.456], [10.427, 3.787, 19.697], [3.426, 4.829, 23.468], [5.179, 2.165, 22.376], [3.103, 2.741, 17.978], [1.973, 10.367, 16.509], [6.931, 10.082, 23.48], [5.102, 2.38, 20.158], [1.679, 2.164, 22.369], [7.068, 8.926, 19.765], [1.683, 8.79, 23.846], [8.679, 3.541, 23.841], [10.425, 3.57, 21.884], [1.581, 6.438, 18.279], [3.559, 9.069, 16.62], [10.36, 9.038, 19.751], [8.696, 10.234, 19.931], [6.928, 3.574, 21.89], [6.93, 1.05, 22.091], [8.682, 8.792, 23.854], [8.658, 2.436, 20.239], [0.078, 0.054, 14.723], [6.928, 4.83, 23.473], [6.945, 3.914, 19.71], [3.324, 8.852, 19.822], [10.447, 7.792, 18.107], [8.685, 0.733, 23.902], [8.733, 6.344, 18.282], [1.665, 2.426, 20.257], [5.352, 7.841, 16.145], [8.702, 7.63, 20.191], [7.737, 7.004, 13.934], [3.439, 8.823, 21.895], [8.848, 6.252, 16.252], [8.681, 7.419, 22.382], [2.088, 7.138, 14.3], [6.525, 9.757, 14.397], [3.744, 10.28, 18.493], [1.864, 4.95, 19.688], [4.56, 0.32, 13.864], [1.06, 1.86, 14.106], [5.74, 7.717, 13.875], [6.57, 10.418, 18.463], [4.818, 3.788, 16.501], [1.601, 1.058, 18.395], [8.523, 0.168, 13.979], [7.024, 5.316, 18.166], [4.933, 4.909, 19.484], [2.786, 5.251, 16.96], [5.194, 1.596, 17.888], [5.065, 2.247, 13.052], [8.006, 0.675, 16.444], [5.113, 5.929, 17.491], [10.473, 5.211, 18.146], [1.578, 10.061, 19.951]]}, "structure_after_r2SCAN": {"cell_angstrom": [10.5, 10.5, 29.0], "elements": "O O O O O Si O Si O O O O Si O Si O Si O Si O O O O Si O Si Si Si O Si O O O Si O Si Si O Si Si O O Si O O Si O Si O O O O O O O Si Si O O O O Si O O O O O O Si O O Si O Hf O O O O Hf Hf O O Hf O O Hf O O Hf O Hf O O O O O Hf O Hf O O O O O O O Hf O O O Hf Hf Hf O O Hf O Hf Hf O O O Hf Hf Hf O O O O O O Hf Hf Hf O O Hf O O O O O O Hf Tb O O O Tb Y Tb O O Tb Tb O O O Tb O O Y O O", "tags": "00010111010101100110000000010110111000000010110111001100010111111011110112222121121122112121222212112222122121122112121222111122211211121111121211111111111111111111", "positions_angstrom": [[1.98, 3.914, 7.855], [7.871, 2.614, 7.973], [5.545, 5.747, 6.477], [4.936, 7.885, 10.039], [4.013, 0.08, 5.897], [2.212, 2.019, 11.253], [3.85, 5.141, 10.622], [0.688, 4.694, 11.594], [9.98, 6.447, 5.095], [10.372, 7.606, 14.48], [4.756, 4.007, 8.245], [6.948, 1.21, 11.68], [0.583, 4.335, 8.585], [6.925, 9.618, 9.9], [3.909, 8.653, 11.021], [0.914, 9.46, 8.835], [7.845, 2.907, 6.358], [1.209, 3.173, 11.85], [2.017, 10.495, 9.387], [8.814, 4.104, 5.837], [8.344, 1.584, 5.523], [6.611, 7.559, 8.154], [1.002, 4.284, 5.441], [5.262, 9.753, 6.513], [1.362, 9.98, 6.321], [8.335, 0.04, 6.045], [10.143, 5.045, 5.936], [8.761, 3.518, 12.225], [5.351, 8.254, 5.89], [3.019, 4.061, 16.32], [9.425, 2.356, 13.14], [2.798, 0.661, 8.149], [9.756, 4.827, 12.31], [7.851, 0.08, 10.82], [2.517, 1.215, 12.622], [9.176, 7.733, 5.734], [5.084, 4.227, 6.675], [10.095, 8.07, 7.03], [2.203, 3.553, 6.267], [0.196, 9.522, 7.386], [6.27, 3.27, 6.107], [4.989, 9.603, 8.1], [6.17, 2.655, 11.98], [9.394, 0.018, 7.3], [8.762, 0.908, 9.761], [4.423, 3.802, 9.844], [2.123, 1.965, 5.962], [3.274, 6.026, 11.844], [8.653, 9.838, 11.95], [5.787, 3.325, 10.543], [6.756, 10.362, 6.384], [8.835, 9.25, 5.116], [2.817, 7.514, 11.369], [4.779, 9.196, 12.237], [10.26, 2.956, 8.757], [2.582, 0.539, 6.549], [6.294, 7.138, 6.607], [3.137, 9.855, 10.323], [7.734, 7.048, 5.926], [4.073, 6.214, 13.217], [8.61, 3.317, 10.608], [8.777, 7.395, 14.851], [10.072, 10.562, 17.707], [1.771, 5.571, 12.418], [1.29, 1.106, 10.293], [10.331, 5.324, 7.538], [3.327, 2.665, 10.276], [0.782, 5.051, 10.022], [8.834, 2.427, 9.273], [7.23, 3.678, 12.706], [3.7, 4.014, 5.859], [5.928, 8.695, 9.07], [6.903, 2.871, 17.991], [1.473, 7.729, 22.164], [4.971, 1.046, 23.692], [10.223, 1.36, 21.865], [4.97, 3.853, 23.629], [10.075, 2.682, 18.004], [8.474, 2.479, 22.159], [6.688, 9.734, 16.344], [8.537, 8.967, 15.481], [1.471, 1.046, 23.687], [3.227, 3.961, 19.664], [3.32, 7.859, 18.049], [4.974, 9.106, 23.638], [4.974, 7.73, 22.168], [1.619, 8.106, 16.324], [7.208, 8.3, 17.808], [3.224, 10.395, 23.263], [1.436, 7.868, 19.93], [10.225, 10.397, 23.261], [8.538, 5.213, 19.736], [3.222, 1.361, 21.871], [8.473, 6.294, 23.689], [4.968, 6.293, 23.691], [6.727, 9.138, 21.686], [0.074, 9.445, 16.059], [10.223, 6.613, 21.869], [8.415, 1.491, 18.197], [5.026, 8.405, 20.03], [1.471, 6.293, 23.685], [3.222, 6.613, 21.869], [1.469, 3.854, 23.624], [6.722, 6.614, 21.876], [4.759, 0.35, 15.959], [3.216, 3.883, 21.674], [10.22, 5.142, 23.254], [3.24, 8.866, 14.43], [10.222, 9.134, 21.683], [2.15, 3.328, 15.196], [10.238, 4.059, 19.483], [3.219, 5.143, 23.255], [4.972, 2.479, 22.162], [2.892, 3.108, 17.723], [1.816, 10.713, 16.166], [6.724, 10.396, 23.267], [4.905, 2.652, 19.923], [1.472, 2.478, 22.156], [6.863, 9.224, 19.567], [1.476, 9.104, 23.633], [8.471, 3.855, 23.628], [10.218, 3.884, 21.671], [1.364, 6.759, 18.095], [3.374, 9.335, 16.432], [10.155, 9.341, 19.547], [8.498, 10.533, 19.695], [6.721, 3.887, 21.676], [6.723, 1.364, 21.878], [8.474, 9.106, 23.641], [8.458, 2.721, 20.016], [-0.13, 0.163, 14.496], [6.721, 5.144, 23.26], [6.755, 4.168, 19.502], [3.12, 9.153, 19.617], [10.205, 8.054, 17.933], [8.478, 1.047, 23.688], [8.535, 6.601, 18.118], [1.463, 2.73, 20.031], [5.193, 8.085, 16.036], [8.498, 7.936, 20.006], [7.675, 7.146, 13.73], [3.231, 9.137, 21.682], [8.613, 6.427, 16.109], [8.474, 7.732, 22.169], [1.994, 7.042, 14.434], [6.379, 9.865, 14.257], [3.52, 10.582, 18.269], [1.732, 5.256, 19.434], [4.417, 0.367, 13.682], [0.97, 1.923, 14.058], [5.643, 7.776, 13.801], [6.338, 10.681, 18.253], [4.627, 4.192, 16.315], [1.424, 1.348, 18.14], [8.325, 0.384, 13.811], [6.83, 5.568, 17.999], [4.744, 5.193, 19.328], [2.51, 5.637, 16.529], [4.998, 1.887, 17.625], [4.994, 2.325, 12.969], [7.834, 0.894, 16.236], [4.948, 6.245, 17.375], [10.296, 5.488, 17.969], [1.374, 10.362, 19.728]]}, "notes_on_the_results": {"known_limit": "Where our DFT code holds a lanthanide's 4f shell in the core, it uses pslibrary's PAW files with an added f projector. That projector was set by agreement with VASP, so a repeat in VASP isn't wholly independent. "}, "run_times": ["melt and quench of 2 cells with the learned potential PET-MAD, 64 runs (164 atoms): 2,499 to 4,549 s each on 4 vCPUs (AMD EPYC, Intel Xeon).", "r²SCAN relaxation in our DFT code, 127 runs (164 atoms): 147 to 1,082 s each on 16 vCPUs (AMD EPYC, Intel Xeon).", "HSE06 single point in our DFT code, 4 runs (164 atoms): 562 to 1,181 s each on 16 vCPUs (AMD EPYC, Intel Xeon)."]}